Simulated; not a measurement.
{"formula": "TlInP2Se6", "space_group": "P-1", "property": "the gap in a hybrid that is tuned to an exact condition in this crystal", "method": {"name": "an optimally tuned hybrid, starting from the crystal as relaxed in r²SCAN+rVV10", "program": "Our DFT code; Quantum ESPRESSO 7.5 and the patched development version 8.0dev_s227 for the tuning; Wannier90 4.0.3", "run_in": "an optimally tuned hybrid with spin–orbit coupling", "in_general": "It is a PBE-based variant of Wing et al.'s hybrid (arXiv:2012.03278). Exact exchange has a share 1/ε∞ at long range. At short range it is tuned until removing an electron from a valence Wannier function costs its level's depth. Elements beyond Ni bring spin–orbit coupling. On 16 simple solids' measured cells, ours missed measured gaps by 0.13 eV on average, 0.4 at worst, allowing for omitted zero-point motion. Quantum ESPRESSO gives the energies, Wannier90 the function, pydefect the images' term and our DFT code the bands. Our own scripts find the share and the function's level and spread, and take spin–orbit coupling and off-mesh edges from a simpler hybrid.", "caveats": ["With r²SCAN's permittivity in place of a hybrid's, this version's gaps lay 0.1 eV under the published method's on average in 16 solids, and 0.3 eV under at most."]}, "notes": ["The crystal as relaxed in r²SCAN+rVV10 was calculated, with no atom moved, in a hybrid based on PBE whose share of exact exchange changes smoothly with the distance between electrons, from one value to another, and is half-way at 1.3 Å. That distance, set by a range parameter of 0.2 per bohr, is held fixed. Quantum ESPRESSO and Wannier90 tuned the share, and our DFT code gave the bands.", "None of the solids behind this hybrid's stated error has an element beyond Ba, so its error here may be larger."], "values": {"band_gap_by_the_optimally_tuned_hybrid_in_eV": 2.42, "excess_of_the_least_direct_gap_over_the_band_gap_by_the_optimally_tuned_hybrid_in_eV": 0.16, "tuned_share_of_exact_exchange_at_short_range_in_%": 30.2, "spread_of_the_Wannier_function_that_it's_tuned_on_in_Å²": 5.12}, "structure": {"cell": {"a": 6.47, "b": 7.585, "c": 12.169, "alpha": 100.61, "beta": 93.65, "gamma": 113.3}, "sites": [["Tl", "2i", 0.185, 0.3244, 0.0385], ["In", "2i", 0.293, 0.0689, 0.5919], ["P", "2i", 0.0689, 0.6562, 0.2958], ["P", "2i", 0.1996, 0.9485, 0.2458], ["Se", "2i", 0.0545, 0.2848, 0.5383], ["Se", "2i", 0.0944, 0.9788, 0.7758], ["Se", "2i", 0.2003, 0.5556, 0.8321], ["Se", "2i", 0.3292, 0.9146, 0.0897], ["Se", "2i", 0.3585, 0.5775, 0.3152], ["Se", "2i", 0.4685, 0.1587, 0.3898]], "relaxed_in": "r²SCAN+rVV10", "starting_structure": "a measured one from the Crystallography Open Database"}, "notes_on_the_results": {"notes": ["At long range the share is 13.2%, the inverse of the electronic permittivity, which by perturbation theory in r²SCAN is 7.56, the mean of the principal values 6.03, 7.97 and 8.67.", "The share at short range was tuned on a Wannier function of the topmost isolated valence bands (11 per formula unit), the one whose mean level was highest in a first trial. Its centre is 0.37 Å from Se, and its spread is 5.12 Å².", "In exact theory, taking an electron out of the highest filled level costs just that level's depth. A solid's bands are too spread out to show whether a hybrid obeys this, so it is asked of the function. In a cell of 60 atoms, with 0.24 eV added for the hole's periodic images, taking the electron out cost 0.08 eV more than the depth at a share of 25%, and 0.04 eV less than the depth at a share of 33%. A straight line through those gives the tuned share, 30.2%. An error of a tenth in the images' term would move that by 1.6 points.", "Band gap in the tuned hybrid, with spin–orbit coupling: 2.42 eV, indirect, from the zone-boundary point k = (0, 0.5, 0) to a point near k = (0, −0.09, 0.4). The least direct gap is 2.57 eV, at a point near k = (−0.46, 0.35, 0.39). Without the coupling the band gap is 2.45 eV. The change that the coupling makes was found on a coarser k-mesh. Here k is in the reciprocal axes of the conventional cell."]}, "run_times": {"this_calculation": ["Our DFT code, r²SCAN DFPT permittivity and Born charges with their ground state (20 atoms, 30 k-points, further k-points of its own for the field's response): 5.0 min on 16 vCPUs (Intel Xeon).", "pydefect, image-charge correction: 2 s on 4 vCPUs (Intel Xeon).", "Our DFT code, PBE-based global hybrid single point with band energies (20 atoms, 18 k-points, bands at 14 k-points): 7.7 min on 32 vCPUs (Intel Xeon).", "Our DFT code, PBE-based global hybrid single point with band energies (20 atoms, 12 k-points, bands at 14 k-points): 17 min on 16 vCPUs (AMD EPYC).", "Our DFT code, range-separated hybrid single point (20 atoms, 18 k-points): 87 s on 32 vCPUs (AMD EPYC).", "Our DFT code, range-separated hybrid single point (20 atoms, 12 k-points): 2.9 min on 16 vCPUs (AMD EPYC).", "Our DFT code, r²SCAN+SOC single point with band energies (20 atoms, 18 k-points, with a search for the band edges over many further k-points): 91 s on 16 vCPUs (Intel Xeon).", "Our DFT code, PBE-based global hybrid+SOC single point with band energies (20 atoms, 12 k-points, bands at 4 k-points): 1.9 h on 8 vCPUs (AMD EPYC)."]}}